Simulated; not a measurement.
{"formula": "Sc8MgZr2", "space_group": "C2/m", "property": "magnetic ground state among collinear orders", "method": {"name": "r²SCAN", "program": "dft", "known_error": "On metals with no moment on V to Ni or in an f shell in our tests, it told rightly whether a magnet has a net moment or is an antiferromagnet in 4 of 7, gave moments to 7 of 18 that have no magnetic order, and made weak magnets' moments several times too large. Its competing phases and elements may have used any of our builds. Put on one zero, their energies agreed within 0.13 meV per atom in nine of ten, but about one magnetic run in fifty ended in another state."}, "notes": ["The moments are spins alone, and a site's is that within a sphere whose radius is about 0.4 of its atom's shortest bond.", "A label such as Sc2 counts that element's sites, in the structure's order.", "r²SCAN can give a metal moments that are too large, or that the real one lacks, and can choose the wrong order."], "caution": "Some of these results are doubtful; see the notes after them.", "values": {"magnetic_order": "antiferromagnetic", "kind_of_order_is_decided_in_this_method": true, "net_moment_μB_per_formula_unit": 0.0, "site_moments_μB": {"Sc2": [0.13, -0.13], "Sc3": [0.08, -0.08], "Sc4": [0.54, -0.54], "Zr": [0.03, -0.03]}, "list_of_orders": [{"order": "parallel spins", "energy_meV_per_magnetic_atom": 0}, {"order": "spins opposed in half of the Sc2–Sc2 pairs at 3.21 Å, all of the Sc4–Sc4 pairs at 4.62 Å and all at 4.73 Å", "energy_meV_per_magnetic_atom": 4.8}, {"order": "spins opposed in all of the Sc1–Sc3 pairs at 4.46 Å, none of the Sc4–Sc4 pairs at 4.62 Å and none at 4.73 Å", "energy_meV_per_magnetic_atom": 8.7}]}, "structure": {"cell": {"a": 16.822, "b": 4.525, "c": 7.339, "beta": 105.39}, "sites": [["Sc", "4i", 0.0957, 0, 0.4539], ["Sc", "4i", 0.1842, 0, 0.9098], ["Sc", "4i", 0.3581, 0, 0.8098], ["Sc", "4i", 0.4535, 0, 0.2801], ["Mg", "2a", 0, 0, 0], ["Zr", "4i", 0.2757, 0, 0.371]], "relaxed_in": "r²SCAN", "starting_structure": "a calculated one from the Alexandria database"}, "ground_state": {"method": "r²SCAN", "program": "dft", "energy_above_hull_meV_per_atom": 58}, "notes_on_the_results": {"notes": ["By their coarse meshes of k-points, the list's energies can be several meV off.", "Spins are parallel out to 3.19 Å, and opposed in all of the Sc4–Sc4 pairs at 4.53 Å and in all at 4.77 Å. The spins form (111) layers 1.7 to 1.9 Å apart, two up and two down.", "This is the lowest state found from 40 collinear starts. The list's distances and energies, per magnetic atom, are from rougher runs with fewer k-points, on the structure relaxed from parallel spins. The order that ends lowest has all of Sc4–Sc4 at 4.62 Å and all at 4.73 Å opposed. With the two compared states relaxed and with the full k-points, this state lies 8.0 meV per magnetic atom below parallel spins. The list leaves out further states, from +14.0 up. The atoms that count as magnetic here are 1/4 of the Sc.", "In its magnetic order, a distortion shifts atoms by up to 0.01 Å, which is averaged out in the structure that is given."]}}